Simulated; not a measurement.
{"formula": "Hf6NiGa2", "space_group": "P-62m", "property": "electron–phonon coupling and superconductivity", "method": {"name": "An attempt at harmonic phonons and their coupling to the electrons by linear response in r²SCAN, without spin–orbit coupling", "program": "dft", "known_error": "In our tests, several metals that have been made had an imaginary phonon in PBEsol, and of the 48 that didn't, three had one in r²SCAN."}, "structure": {"cell": {"a": 7.72, "c": 3.343}, "sites": [["Hf", "3f", 0.4018, 0, 0], ["Hf", "3g", 0.7475, 0, 0.5], ["Ni", "1a", 0, 0, 0], ["Ga", "2d", "1/3", "2/3", 0.5]], "relaxed_in": "r²SCAN", "starting_structure": "a calculated one from the Open Quantum Materials Database"}, "values": {"electron_phonon_coupling_lambda": null, "superconducting_temperature_K": null}, "ground_state": {"method": "r²SCAN", "program": "dft", "energy_above_hull_meV_per_atom": 0, "magnetic_order": "none"}, "notes_on_the_results": {"notes": ["No value is given. In r²SCAN it has an imaginary harmonic phonon, of 2.5i meV at q = (0, 0, 0.5) in the reciprocal axes of the cell that is given. The crystal may distort, or be held by its atoms' own motion, or the functional may be wrong. A mode this small can also come from too few k-points. Over the two modes of that frequency, Hf has 90% of the atoms' mean square displacement. That displacement is 90% along c. Of the mean square motion between Hf and its nearest neighbours (Ga, Hf and Ni), 13% is along the bonds and the rest across them."]}, "run_times": {"this_property": ["r²SCAN single point, 2 runs (9 atoms): 12 s (63 k-points) and 40 s (735 k-points) on 4 vCPUs (AMD EPYC).", "r²SCAN relaxation (9 atoms, 275 k-points, 4 steps): 32 s on 4 vCPUs (AMD EPYC).", "r²SCAN relaxation (9 atoms, 735 k-points, 3 steps): 18 s on 16 vCPUs (AMD EPYC).", "r²SCAN DFPT electron–phonon coupling with its ground state, Boltzmann resistivity and Eliashberg equations, stopped early after an imaginary phonon (9 atoms, 128 k-points, 16-point q-mesh): 3.0 min on 60 vCPUs (Intel Xeon).", "Together these used 3.2 vCPU-hours."]}}